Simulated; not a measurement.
{"formula": "BiSBr", "space_group": "Pnma", "property": "the gap and the moments in a hybrid functional", "method": {"name": "a hybrid functional, starting from the crystal as relaxed in r²SCAN+rVV10", "program": "dft", "settings": {"hybrid": "B3LYP"}, "run_in": "B3LYP", "as_run": ["The DFT code calculated the crystal as relaxed in r²SCAN+rVV10, with no atom moved, in B3LYP, which has 20% exact exchange at every range, with parameters fitted to molecules."], "in_general": "Bands and any moments are made self-consistent in the hybrid from the ground state's magnetic order, with atoms held and without spin–orbit coupling. The less a crystal screens, the more exact exchange it needs. In our tests against 125 nonmagnetic solids' measured gaps, HSE06 was mostly nearer where PBE0 gave under 5 eV, which averaged 0.5 too wide. PBE0 was nearer above. Beyond 6.5 eV both fell short. The DFT code gives the levels and the moments, and our own scripts find the band edges among them.", "caveats": ["Spin–orbit coupling, which is left out, may narrow this gap. In our tests on 266 insulators with bismuth, pooled over methods from PBE and r²SCAN to hybrids and G₀W₀, it took 0.45 eV off the gap in the median, and up to 1.7."]}, "notes": ["The DFT code calculated the crystal as relaxed in r²SCAN+rVV10, with no atom moved, in B3LYP, which has 20% exact exchange at every range, with parameters fitted to molecules."], "values": {"band_gap_by_B3LYP_in_eV": 3.09}, "structure": {"cell": {"a": 8.23, "b": 4.06, "c": 9.821}, "sites": [["Bi", "4c", 0.1366, 0.25, 0.132], ["S", "4c", 0.3344, 0.25, 0.4483], ["Br", "4c", 0.0106, 0.25, 0.6742]], "relaxed_in": "r²SCAN+rVV10", "starting_structure": "a calculated one from the Materials Project"}, "notes_on_the_results": {"notes": ["Band gap (B3LYP): 3.09 eV, indirect, from a point near k = (0, 0.19, 0) to a point near k = (0.25, 0, 0.33). The least direct gap is 3.19 eV, at a point near k = (0.25, 0, 0.33). Spin–orbit coupling, which is left out, may narrow this gap. In our tests on 266 insulators with bismuth, pooled over methods from PBE and r²SCAN to hybrids and G₀W₀, it took 0.45 eV off the gap in the median, and up to 1.7. r²SCAN+rVV10's own gap is 2.27 eV, and its least direct gap is 2.34 eV. Here k is in the reciprocal axes of the conventional cell."]}, "run_times": {"this_calculation": ["B3LYP single point with band energies (12 atoms, 32 k-points, bands at 5 k-points): 52 s on 16 vCPUs (AMD EPYC)."]}}